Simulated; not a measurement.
{"formula": "NaCrTiS4", "space_group": "Cm", "property": "magnetic ground state among collinear orders", "method": {"name": "r²SCAN", "program": "dft", "known_error": "On insulators without a U in our tests, it told rightly whether a magnet has a net moment or is an antiferromagnet in 124 of 135, missed measured ordered moments by 0.4 μB on average, and gave an order to 9 of 22 that really have none. Its competing phases and elements may have used any of our builds. Put on one zero, their energies agreed within 0.13 meV per atom in nine of ten, but about one magnetic run in fifty ended in another state."}, "notes": ["The moments are spins alone, and a site's is that within a sphere whose radius is about 0.4 of its atom's shortest bond.", "A label such as S3 counts that element's sites, in the structure's order."], "caution": "Some of these results are doubtful; see the notes after them.", "values": {"magnetic_order": "antiferromagnetic", "kind_of_order_is_decided_in_this_method": true, "net_moment_μB_per_formula_unit": 0.0, "site_moments_μB": {"Cr": [2.69, -2.69], "S3": [0.04, -0.04], "S4": [0.04, -0.04]}, "list_of_orders": [{"order": "the ground state's order (spins opposed in none of the Cr–Cr pairs at 3.50 Å, all at 5.94 Å and all at 7.14 Å)", "energy_meV_per_magnetic_atom": -10.1}, {"order": "spins opposed in none of the Cr–Cr pairs at 3.50 Å, all at 5.94 Å and half at 7.14 Å", "energy_meV_per_magnetic_atom": -9.9}, {"order": "spins opposed in none of the Cr–Cr pairs at 3.50 Å, all at 5.94 Å and none at 7.14 Å", "energy_meV_per_magnetic_atom": -9.6}, {"order": "spins opposed in half of the Cr–Cr pairs at 3.50 Å, none at 5.94 Å and 1/4 at 7.14 Å", "energy_meV_per_magnetic_atom": -2.3}, {"order": "parallel spins", "energy_meV_per_magnetic_atom": 0}, {"order": "spins opposed in all of the Cr–Cr pairs at 3.50 Å, none at 5.94 Å and half at 7.14 Å", "energy_meV_per_magnetic_atom": 1.2}]}, "structure": {"cell": {"a": 13.857, "b": 3.499, "c": 5.927, "beta": 97}, "sites": [["Na", "2a", 0, 0, 0], ["Cr", "2a", 0.2509, 0, 0.1139], ["Ti", "2a", 0.7503, 0, 0.5927], ["S", "2a", 0.1482, 0, 0.4147], ["S", "2a", 0.3489, 0, 0.8051], ["S", "2a", 0.6542, 0, 0.9195], ["S", "2a", 0.8519, 0, 0.3023]], "relaxed_in": "r²SCAN", "starting_structure": "a calculated one, made by putting other elements into a structure from the Materials Project or the Crystallography Open Database and relaxing it with the learned potential PET-OMat"}, "ground_state": {"method": "r²SCAN", "program": "dft", "energy_above_hull_meV_per_atom": 0}, "notes_on_the_results": {"notes": ["By their coarse meshes of k-points, the list's energies can be several meV off.", "Spins are parallel out to 3.50 Å, and opposed in all of the Cr–Cr pairs at 5.93 Å and in all at 6.88 Å.", "This is the lowest state found from ten collinear starts. The list's distances and energies, per Cr, are from rougher runs with fewer k-points, on the structure relaxed from parallel spins. With the two compared states relaxed and with the full k-points, this state lies 10.5 meV per Cr below parallel spins. The list leaves out further states, from −1.1 up.", "Without a U, the gap in r²SCAN of a compound with moments on an open d shell can be several times too narrow."]}}